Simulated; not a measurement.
{"formula": "MoFe2Ge3", "space_group": "Pmc2_1", "property": "orbital make-up of the electronic states", "method": {"name": "r²SCAN, with Löwdin's projections of the states", "program": "our DFT code", "known_error": "In our tests on 61 crystals, our DFT code and VASP agreed within 0.05 eV on a centre and 1 point on a share nine times in ten, but another choice of orbitals often changes a share by 10 to 60% of itself, and typically moves a centre by 0.1 eV, or by 0.3 for an early metal's d and 0.7 for a metal's p."}, "notes": ["Our DFT code projects the states on free atoms' orbitals, made orthogonal by Löwdin's method, and our own script averages over energy, so counts and shares are approximate.", "A shell's centre is the mean energy of the middle 80% of its filled states, over all its element's atoms, and its marks are the means around their 10% and 90% points. Its count includes its share of the bonds, so a formally empty shell has one too.", "Energies are from the Fermi level, and states are counted down to −12 eV, or −17 for Mo 4d, Ge 4s and Ge 4p. A shell may have gaps between its marks, so its centre is a mean and needn't be a level. Weight in a distant band can pull a mark far out, and the centre too.", "Densities of states are of both spins, and are converged to about 5%, except beside narrow peaks and in dips. Those at the Fermi level are averaged over about 0.1 eV, so beside a steep edge they take in its tail.", "The rest of the states lies in shells that aren't named, such as most elements' outer s, or in no orbital, as between the atoms. Most metals' empty p shells aren't projected on, so their neighbours' counts and shares take in part of that weight.", "The remaining notes are on the crystal's structure and ground state.", "r²SCAN puts the magnetic metals Cr, Fe and Co too low in energy beside many of their compounds, so one that has been made can seem unstable, most of all where that element is among its competing phases.", "r²SCAN can give a metal moments that are too large, or that the real one lacks, and can choose the wrong order."], "values": {"filled_shells": {"Mo 4d": {"electrons_per_atom": 5.5, "centre_eV": -2.47, "lower_mark_eV": -6.4, "upper_mark_eV": -0.7}, "Fe 3d": {"electrons_per_atom": 6.8, "centre_eV": -2.7, "lower_mark_eV": -4.6, "upper_mark_eV": -0.9}, "Ge 4s": {"electrons_per_atom": 1.4, "centre_eV": -9.02, "lower_mark_eV": -11.4, "upper_mark_eV": -4.3}, "Ge 4p": {"electrons_per_atom": 2.8, "centre_eV": -3.61, "lower_mark_eV": -7.6, "upper_mark_eV": -1.2}}, "states_at_the_fermi_level_per_eV_per_atom": 0.37, "mean_states_per_eV_per_atom_in_ranges_from_the_fermi_level": {"−1.5 to 0 eV": 0.68, "−0.3 to 0 eV": 0.41, "0 to 0.3 eV": 0.29, "0 to 1.5 eV": 0.59}, "shares_at_the_fermi_level_percent": {"Fe 3d": 48, "Mo 4d": 27, "Ge 4p": 18, "Ge 4s": 3, "the rest": 4}, "states_at_the_fermi_level_per_eV_per_atom_of_its_element": {"Mo 4d": 0.59, "Fe 3d": 0.53, "Ge 4s": 0.025, "Ge 4p": 0.13}}, "structure": {"cell": {"a": 3.476, "b": 8.945, "c": 5.625}, "sites": [["Mo", "2a", 0, 0.1, 0], ["Fe", "2a", 0, 0.2357, 0.4899], ["Fe", "2b", 0.5, 0.4457, 0.5136], ["Ge", "2a", 0, 0.3905, 0.8374], ["Ge", "2b", 0.5, 0.0822, 0.6661], ["Ge", "2b", 0.5, 0.2836, 0.1765]], "relaxed_in": "r²SCAN", "starting_structure": "a calculated one from the Alexandria database"}, "ground_state": {"method": "r²SCAN", "program": "our DFT code", "energy_above_hull_meV_per_atom": 116, "magnetic_order": "ferromagnetic"}, "notes_on_the_results": {"notes": ["Within 1.5 eV of the Fermi level the density of states, per eV and atom and averaged over about 0.1 eV, is highest (1.01) at the upper end of that range. Within 1.5 eV of the Fermi level it is lowest (0.27) at +0.15 eV."]}, "run_times": {"this_property": ["Our DFT code, r²SCAN single point with density of states (12 atoms, 280 k-points, 1,824-point k-mesh for the density of states, spin-polarised): 5.5 min on 16 vCPUs (Intel Xeon)."]}}